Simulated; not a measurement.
{"formula": "BaSrHf2O6", "space_group": "I-42m", "property": "spin–orbit splittings at the band edges", "method": {"name": "r²SCAN with spin–orbit coupling", "program": "dft", "known_error": "In our tests on 11 semiconductors with no atom heavier than tellurium, r²SCAN's split-off energies were typically 5% under the measured ones (in Carrier and Wei, arXiv:cond-mat/0403409), while its gaps are usually too narrow, and its spin splittings have had only one test against measurement (Sakano et al., arXiv:1205.3005)."}, "notes": ["The bands, and so the gap, were made self-consistent with spin–orbit coupling, with no atom moved.", "The remaining notes are on the crystal's structure and ground state.", "The gap in r²SCAN is typically 20 to 30% too narrow, by our tests."], "structure": {"cell": {"a": 5.824, "c": 8.34}, "sites": [["Ba", "2a", 0, 0, 0], ["Sr", "2b", 0, 0, 0.5], ["Hf", "4d", 0, 0.5, 0.25], ["O", "4c", 0, 0.5, 0], ["O", "8i", 0.212, 0.212, 0.2595]], "relaxed_in": "r²SCAN", "starting_structure": "a calculated one from the Alexandria database"}, "values": {"r²SCAN_gap_without_the_coupling_eV": 4.5, "r²SCAN_gap_with_the_coupling_eV": 4.4, "valence_top_at": "Γ", "conduction_bottom_at": "Γ", "valence_spin_splitting_meV": 0, "conduction_split_off_energy_eV": 0.27, "conduction_spin_splitting_meV": 0, "conduction_spin_splitting_coefficient_α_eV_Å": 0.06}, "ground_state": {"method": "r²SCAN", "program": "dft", "energy_above_hull_meV_per_atom": 14, "magnetic_order": "none"}, "notes_on_the_results": {"notes": ["Without the coupling, the conduction edge at Γ has three levels within 138 meV. With it, the second pair of levels there lies 72 meV higher than the first, and the third 332 meV higher. That fits one threefold level which the crystal field has split, with a split-off energy of 269 meV, though the levels' orbitals weren't examined.", "Without the coupling, the valence edge isn't a threefold level that lies clear of the other bands, so it gets no split-off energy.", "Spins at the valence edge: the band's two branches lie within 1 meV of each other. At Γ the level is fourfold, or nearly, so no one linear coefficient describes it.", "Spins at the conduction edge: the band's two branches lie within 1 meV of each other. Near Γ they part by 2αk, with a linear coefficient α of 0.06 eV Å across [0 0 1] and next to nothing along it. The two branches carry next to no spin."]}, "run_times": {"this_property": ["r²SCAN+SOC single point with band energies (10 atoms, 75 k-points, with a search for the band edges over many further k-points): 56 s on 16 vCPUs (Intel Xeon)."]}}